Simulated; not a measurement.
{"formula": "FeNiPt2", "space_group": "P4/mmm", "property": "phonon-limited electrical resistivity", "method": {"name": "Harmonic phonons and their coupling to each spin's electrons by linear response in PBEsol, without spin–orbit coupling, and then the Boltzmann equation with the spins held in the ground state's order, whose result our own script scales to the converged plasma energies", "program": "dft", "known_error": "It leaves out magnons and disorder of the spins, and in our tests it gave 0.24 to 0.79 times the measured resistivities of seven magnets that are ordered at 300 K, and Fe's current a polarisation of 21%, against 77% measured in a film (arXiv:2412.20531)."}, "notes": ["Ni and Pt are ordered here on sites with like surroundings, over which a real sample may mix them at random. The resistivity is the ordered model's. Scattering by disorder is left out, and can far outweigh the phonons', so the disordered alloy's may be many times higher.", "The mesh of phonons stands for a supercell 11 Å wide.", "The resistivity that is given without an axis is the inverse of the conductivity's mean over directions, any mean free path is a mean too, and each plasma energy a root mean square.", "The current is shared between the spins by Ziman's formula, as if only phonons scattered, and no collision flipped a spin.", "Magnons and disorder of the spins are left out. They add to the resistivity and mix the two spins' currents, the more so the nearer the ordering temperature is, which isn't calculated here. Spin–orbit coupling, which mixes the spins, is left out too, and may matter with Pt.", "A magnet's phonons are interpolated plainly, with no correction from the mesh for the Fermi surface, which can put λ a fifth or more off.", "These numbers are for spins that are held in order, which can itself make directions differ. If the real crystal orders only below 300 K, or not at all, then at 300 K its current isn't polarised, and any disordered moments may scatter more than the phonons do.", "It's in PBEsol since we don't run r²SCAN's linear response on magnets.", "The remaining notes are on the crystal's structure and ground state.", "r²SCAN can give a metal moments that are too large, or that the real one lacks, and can choose the wrong order."], "caution": "Some of these results are doubtful; see the notes after them.", "values": {"resistivity_300K_microohm_cm": 4.2, "resistivity_by_axis_300K_microohm_cm": {"a": 4.1, "c": 4.4}, "current_weighted_mean_free_path_300K_nm": 37, "currents_spin_polarisation_towards_the_majority_percent": 84, "largest_size_of_that_polarisation_along_any_direction_percent": 85, "carriers_by_spin": {"majority": {"plasma_energy_eV": 5.3, "states_at_fermi_level_per_eV_per_atom": 0.19, "electron_phonon_coupling_lambda": 0.13, "transport_electron_phonon_coupling": 0.12}, "minority": {"plasma_energy_eV": 3.0, "states_at_fermi_level_per_eV_per_atom": 0.68, "electron_phonon_coupling_lambda": 0.38, "transport_electron_phonon_coupling": 0.45}}}, "structure": {"cell": {"a": 3.855, "c": 3.641}, "sites": [["Fe", "1a", 0, 0, 0], ["Ni", "1c", 0.5, 0.5, 0], ["Pt", "2e", 0, 0.5, 0.5]], "relaxed_in": "r²SCAN", "starting_structure": "a calculated one from the Materials Project"}, "ground_state": {"method": "r²SCAN", "program": "dft", "energy_above_hull_meV_per_atom": 0, "magnetic_order": "ferromagnetic"}, "notes_on_the_results": {"notes": ["The values aren't for the structure given, but for the one to which it relaxes again in PBEsol, where its volume is 2.4% smaller. The moments within its atoms' spheres are 11% below the ground state's, and its net moment is 4.69 μB per formula unit, against the ground state's 5.16.", "Any mean free path isn't scaled to the converged plasma energies, and its convergence wasn't checked. With an eighth of the points on the mesh for the Fermi surface, the resistivity differs by under 1%. For any spin that carries much of the current, the full mesh's density of states is within 3% of the converged one. The phonons' own mesh wasn't refined. At q = (0.5, 0, 0), q = (0.5, 0, 0.5), q = (0.5, 0.5, 0) and q = (0.5, 0.5, 0.5) in the reciprocal axes of the cell that is given, where a distortion would double the primitive cell, the phonons are merely interpolated, so an instability there could be missed."]}, "run_times": {"this_property": ["PBEsol single point (4 atoms, 180 k-points, spin-polarised): 4 s on 4 vCPUs (Intel Xeon 6975P-C).", "PBEsol relaxation, 2 runs (4 atoms, spin-polarised): 8 s (686 k-points, 5 steps) and 28 s (3,888 k-points, 6 steps) on 4 vCPUs.", "PBEsol DFPT electron–phonon coupling with its ground state and Boltzmann resistivity (4 atoms, 972 k-points, 36-point q-mesh, 18,432-point fine k- and q-mesh, spin-polarised): 17 min on 60 vCPUs (AMD EPYC).", "Together these used 17 vCPU-hours."]}}